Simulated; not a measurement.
{"formula": "Mg7Pt2Au2", "space_group": "Imm2", "property": "optical response and colour of a metal", "method": {"name": "r²SCAN", "program": "dft", "known_error": "In our tests on 21 metals, its reflectance near 633 nm missed the measured one by 4 percentage points in the median, but by 19 to 28 in copper, TiN and AuAl₂, and in an earlier test by 38 in VN."}, "notes": ["The spectrum is that of independent particles, without local fields or spin–orbit coupling. The free electrons' damping isn't calculated, but taken as 0.1 eV. The transitions between bands are smeared by 0.1 eV, and their lifetimes, which would smooth peaks and dips, are left out.", "A reflectance is a flat surface's at normal incidence, and the colour is that of its mirror reflection in daylight. They and ε are means over polarisations. The film is free-standing and has that mean ε, and the sunlight is AM1.5G. The sphere is far smaller than the wavelength, and a value for a range is a mean over photon energy.", "The lowest plasmon is taken as the first energy at which ε₁ rises through zero with an ε₂ under 2, or under 5 if that zero is sharp. The strongest peak of energy loss can lie far higher. Over 8 eV ε₁ often grazes zero, so the plasmon can be many eV wide, and another zero could have counted. Its energy hasn't been tested against measurement."], "values": {"unscreened_plasma_energy_of_free_electrons_eV": 5.33, "least_unscreened_plasma_energy_over_polarisations_eV": 4.82, "polarisation_of_plasmon_and_onset": "along a", "lowest_plasmon_eV": 9.89, "interband_onset_eV": null, "reflectance_percent": {"450 nm": 66, "550 nm": 66, "633 nm": 73, "650 nm": 74}, "permittivity_at_633_nm": {"ε1": -14, "ε2": 12}, "interband_ε2": {"0.5 eV": 111, "0.75 eV": 73, "1 eV": 45, "1.25 eV": 30, "1.5 eV": 19, "2 eV": 12, "3 eV": 7.0, "5 eV": 3.5}, "plasmonic_quality_−ε1/ε2_at_633_nm": 1.1, "colour_CIELAB": {"L*": 86, "a*": 3, "b*": 1, "C*": 3}, "sunlight_absorbed_by_an_opaque_piece_percent": 25, "daylight_through_a_10_nm_film_percent": 30, "width_of_hyperbolic_range_eV": 0.0, "absorption_of_a_small_sphere_in_water_um2_per_um3": {"400 to 700 nm": 20, "700 to 1350 nm": 3.0}, "mean_interband_ε2_from_800_to_2500_nm": 50}, "structure": {"cell": {"a": 4.273, "b": 12.548, "c": 7.457}, "sites": [["Mg", "2a", 0, 0, 0], ["Mg", "4d", 0, 0.1399, 0.3566], ["Mg", "4d", 0, 0.3282, 0.5833], ["Mg", "4d", 0, 0.358, 0.1609], ["Pt", "4d", 0, 0.2082, 0.8835], ["Au", "2a", 0, 0, 0.6379], ["Au", "2b", 0, 0.5, 0.8027]], "relaxed_in": "r²SCAN", "starting_structure": "a calculated one from the Alexandria database"}, "ground_state": {"method": "r²SCAN", "program": "dft", "energy_above_hull_meV_per_atom": 14, "magnetic_order": "none"}, "notes_on_the_results": {"notes": ["The free electrons' plasma energy is 5.33 eV (5.9 along a, 4.8 along b and 5.3 along c). The plasmon is given for light polarised along a, where the crystal conducts best. With the transitions between bands, the lowest plasmon lies at 9.89 eV, where that polarisation's ε₁ rises through zero and ε₂, with the free electrons' part, is 1.7.", "For light polarised along a, the ε₂ of the transitions between bands is already over 1 at 0.3 eV, the lowest energy that is looked at, so no onset is given. A clear window, in which it stays under 1 just above the plasmon, is looked for only where the plasmon lies under 5 eV.", "At 633 nm, depending on the polarisation, it reflects 77% along a, 74% along b and 68% along c, a contrast of 9 points.", "The absorption of a small sphere of it in water has no strong, clear peak between 0.5 and 5 eV, but rises to 136 μm² per μm³ by 5 eV. The sphere's plasmon needs ε₁ near −3.5 and a small ε₂."]}, "run_times": {"this_property": ["r²SCAN single point with independent-particle optics (11 atoms, 300 k-points, 69 empty bands, k·p interpolation between the k-points): 38 min on 4 vCPUs (AMD EPYC 9R45)."]}}